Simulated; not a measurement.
{"formula": "C20H10N4O2", "space_group": "P-1", "property": "electric field gradients and quadrupole couplings", "method": {"name": "r²SCAN+rVV10", "program": "dft", "known_error": "In our tests on 74 crystals, 83 quadrupole couplings of various elements lay typically 10% from the measured ones, and within 25% four times in five, though small ones can be far off."}, "notes": ["The gradients are for atoms at rest. Vzz is the tensor's principal value of largest size. A coupling is the size of eQVzz/h, for the isotope's tabulated quadrupole moment Q (Stone, IAEA, INDC(NDS)-0833, 2021). A site's number counts its element's sites in the structure's order.", "Our tests had no ²H, and no ¹⁴N in a molecule. Where water or a CH₃, NH₃ or NH₄ group turns, a measured coupling is an average, and can be far smaller."], "caution": "Some of these results are doubtful; see the notes after them.", "structure": {"cell": {"a": 3.645, "b": 6.622, "c": 14.704, "alpha": 91.37, "beta": 97.24, "gamma": 94.98}, "sites": [["C", "2i", -0.0158, 0.0622, 0.1779], ["C", "2i", 0.0064, 0.3004, 0.3065], ["C", "2i", 0.0448, 0.6553, 0.5996], ["C", "2i", 0.0752, 0.8965, 0.7327], ["C", "2i", 0.0563, 0.5181, 0.456], ["C", "2i", 0.1189, 0.2148, 0.1247], ["C", "2i", 0.1416, 0.4559, 0.2533], ["C", "2i", 0.1929, 0.4124, 0.1628], ["C", "2i", 0.2371, 0.7213, 0.4587], ["C", "2i", 0.3207, 0.5716, 0.1081], ["H", "2i", 0.0788, 0.0897, 0.8518], ["H", "2i", 0.1821, 1.0188, 0.693], ["H", "2i", 0.1683, 0.1841, 0.0549], ["H", "2i", 0.2074, 0.6088, 0.2826], ["H", "2i", 0.345, 0.9357, 0.5701], ["O", "2i", 0.3884, 0.8216, 0.4015], ["N", "2i", 0.2135, 0.7966, 0.5473], ["N", "2i", 0.4214, 0.7019, 0.0637]], "relaxed_in": "r²SCAN+rVV10", "starting_structure": "a measured one from the Crystallography Open Database"}, "values": {"sites": {"C1": {"Vzz_1e21_V_per_m2": 3.35, "asymmetry": 0.11}, "C2": {"Vzz_1e21_V_per_m2": 2.14, "asymmetry": 0.65}, "C3": {"Vzz_1e21_V_per_m2": -2.81, "asymmetry": 0.7}, "C4": {"Vzz_1e21_V_per_m2": 3.42, "asymmetry": 0.2}, "C5": {"Vzz_1e21_V_per_m2": -0.55, "asymmetry": 0.47}, "C6": {"Vzz_1e21_V_per_m2": 3.74, "asymmetry": 0.31}, "C7": {"Vzz_1e21_V_per_m2": 3.18, "asymmetry": 0.19}, "C8": {"Vzz_1e21_V_per_m2": -2.07, "asymmetry": 0.26}, "C9": {"Vzz_1e21_V_per_m2": 2.64, "asymmetry": 0.89}, "C10": {"Vzz_1e21_V_per_m2": -3.65, "asymmetry": 0.02}, "H1": {"Vzz_1e21_V_per_m2": 2.84, "asymmetry": 0.07, "isotope": "2H", "quadrupole_coupling_size_MHz": 0.197, "highest_NQR_line_MHz": 0.151}, "H2": {"Vzz_1e21_V_per_m2": 2.82, "asymmetry": 0.09, "isotope": "2H", "quadrupole_coupling_size_MHz": 0.195, "highest_NQR_line_MHz": 0.151}, "H3": {"Vzz_1e21_V_per_m2": 2.79, "asymmetry": 0.06, "isotope": "2H", "quadrupole_coupling_size_MHz": 0.193, "highest_NQR_line_MHz": 0.148}, "H4": {"Vzz_1e21_V_per_m2": 2.68, "asymmetry": 0.08, "isotope": "2H", "quadrupole_coupling_size_MHz": 0.185, "highest_NQR_line_MHz": 0.143}, "H5": {"Vzz_1e21_V_per_m2": 2.78, "asymmetry": 0.2, "isotope": "2H", "quadrupole_coupling_size_MHz": 0.192, "highest_NQR_line_MHz": 0.154}, "O": {"Vzz_1e21_V_per_m2": -13.6, "asymmetry": 0.45, "isotope": "17O", "quadrupole_coupling_size_MHz": 8.41, "highest_NQR_line_MHz": 2.43}, "N1": {"Vzz_1e21_V_per_m2": -5.99, "asymmetry": 0.44, "Vzz_axis": "at 88° to the line to its nearest atom, an H", "isotope": "14N", "quadrupole_coupling_size_MHz": 2.96, "highest_NQR_line_MHz": 2.55}, "N2": {"Vzz_1e21_V_per_m2": -8.08, "asymmetry": 0.1, "Vzz_axis": "towards a neighbouring C", "isotope": "14N", "quadrupole_coupling_size_MHz": 3.99, "highest_NQR_line_MHz": 3.1}}}, "ground_state": {"method": "r²SCAN+rVV10", "program": "dft", "energy_above_hull_meV_per_atom": 253, "magnetic_order": "none"}, "notes_on_the_results": {"notes": ["By Löwdin's projections, N1's p orbital along the axis of Vzz holds 1.56 electrons, and the two across it 1.24 each on average; N2's p orbital along the axis of Vzz holds 1.49 electrons, and the two across it 1.11 each on average. These counts move charge from anions to cations, so they compare only between sites with like neighbours, and to about 0.03 electron. In our tests such counts followed large changes of a gradient, but not always those of about 10%.", "Where the asymmetry is near 1, Vzz's sign and axis say little.", "The remaining notes are on the crystal's structure and ground state.", "Its volume ends 5% smaller than in the measured structure from which it began. The calculation leaves out thermal and zero-point expansion.", "In our tests on crystals of molecules, so narrow a gap in r²SCAN+rVV10 was typically 25 to 40% narrower than HSE06's, which may itself be too narrow."]}, "run_times": {"this_property": ["r²SCAN+rVV10 single point with electric field gradients (36 atoms, 120 k-points): 13 s on 16 vCPUs (AMD EPYC).", "r²SCAN+rVV10 single point (36 atoms, 120 k-points): 25 s on 16 vCPUs (AMD EPYC).", "Together these used 10 vCPU-minutes."]}}